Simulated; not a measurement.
{"formula": "HfTi5", "space_group": "Immm", "property": "Bader charges", "method": {"name": "r²SCAN, with Bader's analysis of an all-electron density by linearised augmented plane waves (LAPW), on the structure that was relaxed by PAW", "program": "The DFT code, after a first analysis in the DFT code", "known_error": "LAPW is used since a first analysis by PAW showed a very flat density between the atoms. There a small change of the density can create, remove or multiply the electrons outside the atoms, and the DFT code warns that even a small error or strain can change an atom's charge by over 1 e. We give no figure for LAPW's own error, and these values are for one functional, one volume and one k-mesh, and for its default basis. A larger basis can still change or remove a faint maximum."}, "notes": ["Sites are numbered by element in the order of the structure's list, and are given only where an element's atoms differ by 0.05 e or more.", "A Bader charge is not an oxidation state: in a salt it's usually smaller, and in an alloy it also counts how the atoms share the space.", "Our own script averages the atoms' charges, and gives any maximum of the density on a bond between two like atoms of a non-metal or metalloid to those atoms.", "Electrons between the atoms, as in an electride, count as an atom's unless the density has a maximum there.", "The values leave out spin–orbit coupling."], "caution": "The crystal's structure or ground state is in some doubt; see the notes after the results.", "structure": {"cell": {"a": 4.677, "b": 5.753, "c": 8.118}, "sites": [["Hf", "2a", 0, 0, 0], ["Ti", "2d", 0.5, 0, 0.5], ["Ti", "8l", 0, 0.2482, 0.3333]], "relaxed_in": "r²SCAN", "starting_structure": "a calculated one from the Alexandria database"}, "values": {"mean_charges_e": {"Hf": -0.36, "Ti": 0.07}, "charges_of_unlike_sites_e": {"Ti1": 0.68, "Ti2": -0.08}, "mean_basin_volumes_Å3": {"Hf": 23.3, "Ti": 17.2}}, "ground_state": {"method": "r²SCAN", "program": "dft", "energy_above_hull_meV_per_atom": 6, "magnetic_order": "antiferromagnetic"}, "notes_on_the_results": {"notes": ["LAPW finds no maxima of the density that belong to no atom, but a small change of the density could create some.", "A run by PAW on the same build, with a cutoff of 700 eV, has no electrons outside the atoms, and the same charges within 0.01 e.", "The LAPW run was spin-polarised, and its cell of 6 atoms ended with an absolute magnetisation of 3.92 μB, for the first analysis's 3.85.", "The remaining notes are on the crystal's structure and ground state.", "Only some starts reach its moments, and DFT often gives such a metal moments that the real one lacks, so this one's may not be real."]}, "run_times": {"this_property": ["r²SCAN single point with Bader charges (6 atoms, 864 k-points, spin-polarised): 38 s on 16 vCPUs (AMD EPYC).", "r²SCAN all-electron LAPW single point with Bader charges (6 atoms, 864 k-points, spin-polarised): 9.1 min on 4 vCPUs (Intel Xeon).", "r²SCAN single point with Bader charges (6 atoms, 864 k-points, spin-polarised, 700 eV cutoff): 2.9 min on 4 vCPUs (Intel Xeon).", "Together these used 58 vCPU-minutes."]}}